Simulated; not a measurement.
{"formula": "La3Pt2Sn3", "space_group": "Cmcm", "property": "Mössbauer parameters", "of": {"nucleus": "119Sn"}, "method": {"name": "r²SCAN", "program": "dft", "known_error": "In our tests its isomer shifts missed 27 measured ones by 0.12 mm/s on average, and its splittings were typically a quarter off, and too large for tin(II)."}, "notes": ["The parameters are for atoms at rest. Velocities are for the γ ray of 23.87 keV. The splitting has the sign of eQVzz, for the excited level's tabulated quadrupole moment Q of −132 mb (Stone, IAEA, INDC(NDS)-0833, 2021). A site's number counts its element's sites in the structure's order.", "The isomer shift is against CaSnO₃ or SnO₂, from the density at the nucleus by a straight line that is fitted to the measured shifts of 27 sites. How well it ranks similar crystals hasn't been tested.", "Spin–orbit coupling is left out, which can move the gradients at and beside Pt and Sn. In our tests it moved some heavy elements' by next to nothing, and Bi's in Bi₂Se₃ by over half."], "structure": {"cell": {"a": 4.697, "b": 11.313, "c": 15.823}, "sites": [["La", "4c", 0, 0.134, 0.25], ["La", "8f", 0, 0.4117, 0.1088], ["Pt", "8f", 0, 0.3073, 0.6068], ["Sn", "4c", 0, 0.8358, 0.25], ["Sn", "8f", 0, 0.1283, 0.0338]], "relaxed_in": "r²SCAN", "starting_structure": "a guess, made by putting other elements into a known structure and scaling its cell"}, "values": {"sites": {"Sn1": {"isomer_shift_mm_per_s": 1.78, "quadrupole_splitting_mm_per_s": -0.72, "Vzz_1e21_V_per_m2": 8.41, "asymmetry": 0.49, "Vzz_axis": "along c"}, "Sn2": {"isomer_shift_mm_per_s": 1.85, "quadrupole_splitting_mm_per_s": -1.47, "Vzz_1e21_V_per_m2": 17.7, "asymmetry": 0.03, "Vzz_axis": "along b"}}, "mean_isomer_shift_mm_per_s": 1.83}, "ground_state": {"method": "r²SCAN", "program": "dft", "energy_above_hull_meV_per_atom": 13, "magnetic_order": "none"}, "notes_on_the_results": {"notes": ["By Löwdin's projections, Sn1's valence shell holds 1.36 s and 3.14 p electrons, of which the p orbital along the axis of Vzz holds 0.99 electrons, and the two across it 1.08 each on average; Sn2's valence shell holds 1.40 s and 2.90 p electrons, of which the p orbital along the axis of Vzz holds 0.83 electrons, and the two across it 1.03 each on average. These counts move charge from anions to cations, so they compare only between sites with like neighbours, and to about 0.03 electron. In our tests such counts followed large changes of a gradient, but not always those of about 10%. In a few test crystals an s electron was worth about +3.6 mm/s of shift, and a p electron −0.4."]}, "run_times": {"this_property": ["r²SCAN single point with electric field gradients, 2 runs (16 atoms): 13 s (480 k-points) and 18 s (288 k-points) on 16 vCPUs (AMD EPYC).", "r²SCAN single point (16 atoms, 288 k-points): 54 s on 16 vCPUs (Intel Xeon).", "Together these used 23 vCPU-minutes."]}}